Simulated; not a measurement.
{"formula": "Tl4Sn5Sb8Se24", "space_group": "C2/m", "property": "plasma frequency and Fermi velocity", "method": {"name": "r²SCAN+rVV10", "program": "The DFT code and BoltzTraP2 26.3.1", "known_error": "In our tests on 28 metals, its plasma frequencies missed the measured ones by 13% in the median and were mostly too high, most of all in the magnets Fe and FeSn, at 1.7 and 2.6 times the measured."}, "notes": ["BoltzTraP2 interpolated the bands from 203 irreducible k-points. The sums over the Fermi surface are at 300 K, without spin–orbit coupling. The plasma frequency is Drude's, unscreened. All electrons are taken to have one mean free path λ, which isn't calculated. Correlations that make electrons heavier are left out."], "caution": "Some of these results are doubtful; see the notes after them.", "structure": {"cell": {"a": 43.002, "b": 3.962, "c": 13.413, "beta": 99.81}, "sites": [["Tl", "4i", 0.0039, 0, 0.351], ["Tl", "4i", 0.2922, 0, 0.9105], ["Sn", "2a", 0, 0, 0], ["Sn", "4i", 0.1404, 0, 0.3058], ["Sn", "4i", 0.2872, 0, 0.5594], ["Sb", "4i", 0.0872, 0, 0.5911], ["Sb", "4i", 0.1887, 0, 0.793], ["Sb", "4i", 0.3895, 0, 0.1348], ["Sb", "4i", 0.4308, 0, 0.8322], ["Se", "4i", 0.0629, 0, 0.0157], ["Se", "4i", 0.0695, 0, 0.7686], ["Se", "4i", 0.0797, 0, 0.3253], ["Se", "4i", 0.1584, 0, 0.9464], ["Se", "4i", 0.203, 0, 0.2974], ["Se", "4i", 0.2254, 0, 0.5829], ["Se", "4i", 0.2713, 0, 0.1296], ["Se", "4i", 0.3489, 0, 0.548], ["Se", "4i", 0.3642, 0, 0.2974], ["Se", "4i", 0.3652, 0, 0.8357], ["Se", "4i", 0.4561, 0, 0.4646], ["Se", "4i", 0.4981, 0, 0.8559]], "relaxed_in": "r²SCAN+rVV10", "starting_structure": "a measured one from the Crystallography Open Database"}, "values": {"plasma_frequency_eV": 0.52, "rms_fermi_velocity_1e5_m_per_s": 1.85, "resistivity_times_mean_free_path_1e-16_ohm_m2": 369, "lowest_plasma_frequency_eV": 0.25, "highest_plasma_frequency_eV": 0.73, "resistivity_times_mean_free_path_along_best_axis_1e-16_ohm_m2": 207, "resistivity_times_mean_free_path_along_worst_axis_1e-16_ohm_m2": null}, "ground_state": {"method": "r²SCAN+rVV10", "program": "dft", "energy_above_hull_meV_per_atom": 2, "magnetic_order": "none"}, "notes_on_the_results": {"notes": ["The plasma frequency is 0.73 eV along b, 0.47 normal to the ab plane and 0.25 along a, with a root mean square of 0.52. On their own k-mesh, these sums have 0.083 states per eV and atom at the Fermi level.", "The resistivity times λ is 207 × 10⁻¹⁶ Ω m² along b, 382 at 3° from the normal to the ab plane and 1400 at 3° from a, with a harmonic mean of 369. A product of over 999 isn't given as a value, since it is only rough, and the k-mesh's noise can make it far too low.", "In this method it has few carriers, whose number rests on a slight overlap of the bands, so these figures are only rough.", "The remaining notes are on the crystal's structure and ground state.", "The ground state's bands, in r²SCAN+rVV10, touch or overlap only slightly, and that functional can close a real gap."]}, "run_times": {"this_property": ["r²SCAN+rVV10 single point with band energies, 5 runs (41 atoms, 45 k-points): from 60 s (bands at 96 k-points) to 7.7 min (bands at 320 k-points) on 16 vCPUs, summing to 17 min.", "BoltzTraP2, band interpolation and Boltzmann transport, 3 runs (41 atoms, 7 bands): from 2 s (27 irreducible k-points) to 2 s (203 irreducible k-points) on 4 vCPUs (AMD EPYC), summing to 6 s.", "Together these used 4.5 vCPU-hours."]}}